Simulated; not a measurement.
{"formula": "NaPaBr6", "space_group": "C2/m", "property": "relaxed structure and formation energy", "method": {"name": "r²SCAN+rVV10", "program": "dft", "known_error": "On compounds of Pa to Cm in our tests, with or without rVV10, it missed over 50 measured formation enthalpies by 0.07 to 0.08 eV per atom and 147 volumes by 2.2% on average. Its competing phases and elements may have used any of our builds. Put on one zero, their energies agreed within 0.13 meV per atom in nine of ten, but about one magnetic run in fifty ended in another state."}, "notes": ["The values with spin–orbit coupling rest on a further run, with no atom moved. All the others leave it out. With Pa to Cm we haven't tested the coupling's effect on the formation energy against measurement, and it can differ much between functionals and between programs.", "The hull is built from a list of measured and predicted phases of these elements, in the same method. Most of those were relaxed by a learned potential and then loosely by DFT, which in a few left the potential's cell as it was.", "In our tests the cohesive energies of Th to Cm missed by up to 1 eV per atom.", "A label such as Br1 counts that element's sites, in the structure's order.", "The formation energy is relative to bcc Na, tetragonal Pa and solid Br₂.", "Our list of phases has no other structure of this formula, so none was compared.", "Few compounds of Pa have been made, so a missing competing phase is likelier than usual.", "Protactinium has no stable isotope, so this crystal is radioactive.", "Where empty 5f levels set the gap, that in r²SCAN+rVV10 can be far narrower than a hybrid functional's, and we haven't tested it against measurement.", "With spin–orbit coupling a gap in r²SCAN+rVV10 is usually too narrow, so it needn't be nearer the real one than the gap without."], "values": {"formation_energy_eV_per_atom": -1.639, "energy_above_hull_meV_per_atom": 0, "cohesive_energy_eV_per_atom": 3.75, "band_gap_eV": 2.25, "gap_is_direct": true, "least_direct_gap_eV": 2.25, "density_g_per_cm3": 4.51, "volume_Å3_per_atom": 33.72, "magnetic_order": "none", "formation_energy_with_spin_orbit_eV_per_atom": -1.649, "band_gap_with_spin_orbit_eV": 2.08, "least_direct_gap_with_spin_orbit_eV": 2.09, "dimensions_of_bonding": 2, "is_polar": false, "nearest_neighbours_Å": {"Pa–Br": 2.7, "Na–Br": 2.92}, "neighbours": {"Na": "6 Br (4 at 2.92 and 2 at 2.95 Å) [NaBr₆ octahedron, angles 82 to 98°]", "Pa": "6 Br (2 at 2.70 and 4 at 2.72 Å) [PaBr₆ octahedron]", "Br1": "1 Pa at 2.70 Å and 1 Na at 2.95 Å", "Br2": "1 Pa at 2.72 Å and 1 Na at 2.92 Å"}, "lowest_mixture_of_other_formulas": [{"formula": "PaBr5", "space_group": "P2_1/c", "share_of_atoms": 0.75, "formation_energy_eV_per_atom": -1.562, "structure_is_from": "the Materials Project"}, {"formula": "NaBr", "space_group": "Fm-3m", "share_of_atoms": 0.25, "formation_energy_eV_per_atom": -1.8, "structure_is_from": "the Materials Project"}], "energy_above_that_mixture_meV_per_atom": -18}, "structure": {"cell": {"a": 7.053, "b": 11.616, "c": 6.919, "beta": 107.86}, "sites": [["Na", "2a", 0, 0, 0], ["Pa", "2d", 0, 0.5, 0.5], ["Br", "4i", 0.2513, 0, 0.7282], ["Br", "8j", 0.2243, 0.3347, 0.7426]], "relaxed_in": "r²SCAN+rVV10", "before_relaxation": {"source": "a calculated one from the Alexandria database", "space_group": "C2/m", "cell": {"a": 7.244, "b": 13.181, "c": 7.19, "beta": 107.93}, "sites": [["Na", "2a", 0, 0, 0], ["Pa", "2d", 0, 0.5, 0.5], ["Br", "4i", 0.2646, 0, 0.7287], ["Br", "8j", 0.2254, 0.3539, 0.7312]]}}, "notes_on_the_results": {"notes": ["DFT reaches this structure both by itself and after a learned potential has taken the relaxation's first steps. No distortion of lower symmetry was looked for, except any that an order of spins or orbitals brings, so the crystal may be unstable against one.", "Through its 6 Br, Na shares edges with 2 Pa, and corners with 2 Pa. Through its 6 Br, Pa shares edges with 2 Na, and corners with 2 Na.", "The strongest bonds, judged by their lengths, form layers, and the shortest contact between those is Br–Br at 3.90 Å.", "No moments survive from a start with parallel spins.", "The band gap is direct, at a point near k = (0.37, 1, −0.39). The conduction bands are as low at the zone-boundary point k = (0, 1, 0.5), to within 0.01 eV. Here k is in the reciprocal axes of the conventional cell."]}, "run_times": {"relaxation_and_ground_state": ["The learned potential PET-MAD, first guess at the structure, which DFT may not use (8 atoms): 12 s on 4 vCPUs (Intel Xeon).", "r²SCAN+rVV10 single point, 3 runs (8 atoms): from 4 s (3×3×3 k-mesh) to 8 s (30 k-points, spin-polarised) on 4 vCPUs (AMD EPYC), summing to 19 s.", "r²SCAN+rVV10 relaxation, 3 runs (8 atoms): from 5 s (3×3×3 k-mesh, 2 steps) to 12 s (32 k-points, 7 steps) on 4 vCPUs (AMD EPYC), summing to 26 s.", "r²SCAN+rVV10 relaxation (8 atoms, 160 k-points, 2 steps): 6 s on 16 vCPUs (AMD EPYC).", "r²SCAN+rVV10 single point with band energies (8 atoms, 32 k-points, bands at 66 k-points): 6 s on 16 vCPUs (AMD EPYC).", "r²SCAN+rVV10 single point with band energies (8 atoms, 32 k-points, bands at 43 k-points): 16 s on 4 vCPUs (Intel Xeon).", "r²SCAN+rVV10+SOC single point with band energies, 2 runs (8 atoms, 3×3×3 k-mesh): 8 s (with a search for the band edges over many further k-points) and 10 s (bands at 11 k-points) on 16 vCPUs.", "Together these used 13 vCPU-minutes."]}}